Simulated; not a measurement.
{"series": "Interstitial H, in a stack of amorphous SiO₂ between Pt(111) electrodes, by its depth", "what_changes": "its depth", "about": "These values are gathered from the members' own records, and the series may have further members that aren't given here. A pair of members is compared in the methods that have both. The methods disagree on it if two put it in opposite orders, each by more than any stated margin, and it's otherwise too close to tell if one is within that margin. Signs are counted likewise. A percentage is null where the mean size is within the margin. Agreement between methods doesn't show that they're right.", "quantities": [{"quantity": "the formation energy at the electrode's Fermi level, with atoms from their elements, in eV", "methods_and_checks": ["Plane-wave PAW DFT, with waves that fade out about a cutoff of 510 eV and end at 561, a shifted 2×2×1 k-mesh and 0.2 eV of Gaussian smearing, extrapolated to none. The meta-GGA r²SCAN relaxed all the atoms, and so did the screened hybrid HSE06 for a defect that was put over 3.5 Å into the oxide. The other values, with the meta-GGA LAK's and the GGA PBEsol's, are single points on r²SCAN's structures. Each functional's last run had a search for lower electronic states, and a free spin unless a note says otherwise. A hybrid gives the oxide the widest gap of these, and is the least suited to the metal. Against 10 measured barriers for electrons, in stacks with stoichiometric interfaces, HSE06 was 1.34 eV off on average (42% of their size), mostly too low. That failed our check, as it did no better between like cases than predicting no change. Against 8 measured barriers for electrons, in stacks with oxidised interfaces, HSE06 was 0.80 eV off on average (25% of their size), mostly too low. That failed our check, as it did no better between like cases than predicting no change. A defect's shift of the barrier had the measured sign in 9 of 9 cases in HSE06, as a median over sites, though 7 of those medians were under 0.1 eV. No formation energy or size of a shift was checked. The members also differ in their sites' own bonding. The cell is neutral, so any charge on the defect comes from the electrodes, whose Fermi level sets it. Every value is for this cell's 9.9 × 10¹³ defects per cm², with no correction to a lone defect. Inside the oxide that density favours smaller charges, lowers a positive defect's levels and raises a negative one's. No value has vibrations or temperature. "], "members": [{"member": "1.7 Å from the electrode's outer plane at interface 1", "note": "With a free spin HSE06 makes a false magnet of this electrode (0.54 μB on its average atom), so its values here have no spin. With a free spin LAK makes a false magnet of this electrode (0.50 μB on its average atom), so its values here have no spin.", "HSE06": -0.68, "LAK": -0.6, "r²SCAN": -0.59, "PBEsol": -0.61}, {"member": "10.4 Å from the electrode's outer plane at interface 1, in the amorphous SiO₂", "note": "Its charge state is +1 in HSE06, LAK and r²SCAN. By a continuum model that is good to about a factor of two, with a charge of +1 its periodic copies raise the formation energy by roughly 0.4 eV, against a lone defect's between the same electrodes. With a free spin HSE06 makes a false magnet of this electrode (0.54 μB on its average atom), which its values here include. With a free spin LAK makes a false magnet of this electrode (0.50 μB on its average atom), which its values here include. In HSE06 the spins of far atoms differ from the clean stack's, which adds noise to that energy.", "HSE06": 1.17, "LAK": 1.42, "r²SCAN": 1.31}], "agreement": {"margin": 0.05, "all methods": {"on_each_member's_sign": {"agree": 2, "disagree": 0}, "on_each_pair's_order": {"agree": 1, "disagree": 0}}, "LAK against HSE06": {"on_each_member's_sign": {"agree": 2, "disagree": 0}, "on_each_pair's_order": {"agree": 1, "disagree": 0}, "mean_difference": 0.165, "mean_absolute_difference_as_percent_of_the_mean_size": 17.8, "mean_absolute_difference_in_changes_between_members_as_percent_of_their_mean_size": 9.2}, "r²SCAN against HSE06": {"on_each_member's_sign": {"agree": 2, "disagree": 0}, "on_each_pair's_order": {"agree": 1, "disagree": 0}, "mean_difference": 0.115, "mean_absolute_difference_as_percent_of_the_mean_size": 12.4, "mean_absolute_difference_in_changes_between_members_as_percent_of_their_mean_size": 2.7}}}]}